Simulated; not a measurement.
{"formula": "BaAu2Sn", "space_group": "R-3m", "property": "Mössbauer parameters", "of": {"nucleus": "197Au"}, "method": {"name": "r²SCAN", "program": "dft", "known_error": "Those of linear gold(I) were 11 to 38% too small, and those of square-planar gold(III) up to 1.9 mm/s off, most of all where the measured one is near zero."}, "notes": ["Spin–orbit coupling is left out, which can move the gradients at and beside Au and Sn. In our tests it moved some heavy elements' by next to nothing, and Bi's in Bi₂Se₃ by over half.", "The line was fitted to shifts from −1.47 to +2.45 mm/s, so one outside that range may be further off."], "structure": {"cell": {"a": 4.765, "c": 17.041}, "sites": [["Ba", "3a", 0, 0, 0], ["Au", "6c", 0, 0, 0.2087], ["Sn", "3b", 0, 0, 0.5]], "relaxed_in": "r²SCAN", "starting_structure": "a calculated one from the Alexandria database"}, "values": {"sites": {"Au": {"isomer_shift_mm_per_s": null, "quadrupole_splitting_mm_per_s": 2.31, "Vzz_1e21_V_per_m2": 21.8, "asymmetry": 0, "Vzz_axis": "along c"}}}, "ground_state": {"method": "r²SCAN", "program": "dft", "energy_above_hull_meV_per_atom": 94, "magnetic_order": "none"}, "notes_on_the_results": {"notes": ["The parameters are for atoms at rest. Velocities are for the γ ray of 77.3 keV. The splitting has the sign of eQVzz, for the ground level's tabulated quadrupole moment Q of +547 mb (Stone, IAEA, INDC(NDS)-0833, 2021).", "At Au the isomer shift comes out as +4.11 mm/s.", "By Löwdin's projections in the DFT code, Au's d orbitals hold 9.70 electrons, and dxy + dx²−y² − (dxz + dyz)/2 − dz² is −0.04, with z along the axis of Vzz. These counts move charge from anions to cations, so they compare only between sites with like neighbours, and to about 0.03 electron. A positive imbalance makes Vzz more positive, but uneven p orbitals, which aren't counted, often outweigh it.", "The isomer shift is against a source in Pt, from the density at the nucleus by a straight line that is fitted to the measured shifts of 12 sites. It misses those by nearly a fifth of their range, so the shift isn't given as a value."]}, "run_times": {"this_property": ["r²SCAN single point with electric field gradients (4 atoms, 10,976 k-points): 2.8 min on 4 vCPUs (Intel Xeon).", "r²SCAN single point with electric field gradients on a coarser k-mesh as a check (4 atoms, 4,500 k-points): 48 s on 4 vCPUs (Intel Xeon).", "r²SCAN single point (4 atoms, 1,960 k-points): 25 s on 4 vCPUs (AMD EPYC).", "Together these used 16 vCPU-minutes."]}}